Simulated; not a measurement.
{"formula": "Ti(H2PO4)(PO4)", "space_group": "P2_1/c", "property": "lattice thermal conductivity", "of": {"temperature_K": 300}, "method": {"name": "the phonons' Boltzmann equation with three-phonon, four-phonon and isotope scattering, and wave-like tunnelling between branches, on forces from r²SCAN+rVV10", "program": "The DFT code, phono3py 4.13 and FourPhonon 1.3, with our own scripts for the force constants", "known_error": "In our tests near 300 K, some in PBEsol, crystals that were too anharmonic for this method or had imaginary modes came out at 0.3 to 4 times the measured value."}, "notes": ["The crystal is taken as perfectly ordered, and any mixing of its elements on one kind of site, as in a solid solution, would usually lower the conductivity, and greatly if their masses differ widely.", "An element's sites are numbered in the order in which the structure lists them.", "Wavevectors q are in the reciprocal axes of the conventional cell.", "The remaining notes are on the crystal's structure and ground state.", "In a wide-gap oxide of Ti, V, Nb, Ta, Mo or W, the gap in r²SCAN+rVV10 is typically 0 to 15% below the measured edge of absorption, by our tests."], "caution": "Some of these results are doubtful; see the notes after them.", "values": {"conductivity_W_per_m_K": null}, "structure": {"cell": {"a": 5.148, "b": 6.302, "c": 18.375, "beta": 89.25}, "sites": [["Ti", "4e", 0.2386, 0.2245, 0.1679], ["H", "4e", 0.1649, 0.6928, 0.0571], ["H", "4e", 0.379, 0.1458, 0.4417], ["P", "4e", 0.2362, 0.6782, 0.9394], ["P", "4e", 0.2761, 0.7728, 0.7147], ["O", "4e", 0.0292, 0.2637, 0.5772], ["O", "4e", 0.0713, 0.7718, 0.7758], ["O", "4e", 0.2196, 0.0698, 0.4289], ["O", "4e", 0.2416, 0.5784, 0.6658], ["O", "4e", 0.2457, 0.5337, 0.1655], ["O", "4e", 0.304, 0.7216, 0.0218], ["O", "4e", 0.4527, 0.2714, 0.7519], ["O", "4e", 0.4582, 0.7256, 0.3973]], "relaxed_in": "r²SCAN+rVV10", "starting_structure": "a calculated one from the Materials Project"}, "ground_state": {"method": "r²SCAN+rVV10", "program": "dft", "energy_above_hull_meV_per_atom": 9, "magnetic_order": "none"}, "notes_on_the_results": {"notes": ["The conductivity isn't settled, since the calculation gives its phonons a mean width of 11.7% of their frequencies, which is too wide for the method, whose limit is 8%. That width may be the method's error, since the crystal has stiff bonds, with phonons up to 3610 cm⁻¹, and where such bonds swing, as in a molecular ion, this method can overstate four-phonon scattering. Without four-phonon scattering, whose calculated rates are unsure once they are so high, the mean width would be 3.2%. The fitted force constants give no imaginary phonon.", "Much of the heat would pass by tunnelling between modes, which this method overestimates in a crystal of weakly bound layers, chains or molecules. The solution itself came to 1.66 W/(m K), as a mean over directions. That and the figures below may be far off, and count as no values. In our tests, crystals that were too anharmonic mostly came out at 0.4 to 0.9 times their measured conductivities, but CuI at 4 times. The force constants were fitted to the forces in 70 randomly displaced supercells, with Born charges found by perturbation theory with r²SCAN.", "By direction, the solution came to 1.95 W/(m K) along a, 1.77 along b and 1.25 along c. The lowest isn't settled, since much of it is tunnelling between modes, which this method overestimates across weakly bound layers or chains.", "The heat capacity is 2.11 MJ/(m³ K). In displacements as large as classical thermal motion's, the cubic forces are 14% of the harmonic ones. The strongest bonds set that figure, which says little of a loosely held atom. Over all the modes, most of which carry little heat, the phonons' widths are on average 11.7% of their frequencies, and would be 3.2% without four-phonon scattering. Four-phonon collisions make 36% of the scattering of those that carry the heat.", "Half of the heat is carried by phonons below 82 cm⁻¹, and nine tenths below 264, in a spectrum that reaches 3610 and whose widest gap runs from 1283 to 3429. Half is carried by free paths of over 2.1 nm, in modes that hold 2.7% of the heat capacity. Half is carried by phonons that are faster than 2.4 km/s, and half by those that live longer than 0.93 ps. These medians follow whichever modes still carry the heat, so more scattering can raise them.", "By frequency, in steps of 50 cm⁻¹ from zero, the shares of the heat are 33, 24, 14, 12, 6, 4, 2 and 2%, with 3% above 400. By branch, counted from the lowest at each wavevector, the first 6 carry 16, 17, 4, 5, 3 and 3%, and the other 150 together 50%.", "These are the 8 modes with the largest shares of the heat on this mesh of 75 wavevectors, each with its number of equivalent wavevectors, its frequency, speed and lifetime, and their joint share: branch 2 at q = (0, 1/5, 0), ×2, 31 cm⁻¹, 3.3 km/s, 12 ps, 6.1%; branch 1 at q = (0, 1/5, 1/3), ×4, 36 cm⁻¹, 3.4 km/s, 6.2 ps, 5.4%; branch 2 at q = (0, 0, 1/3), ×2, 22 cm⁻¹, 4.1 km/s, 12 ps, 4.3%; branch 2 at q = (0, 1/5, 1/3), ×4, 39 cm⁻¹, 3.0 km/s, 5.8 ps, 4.1%; branch 1 at q = (0, 0, 1/3), ×2, 16 cm⁻¹, 2.4 km/s, 32 ps, 4.0%; branch 1 at q = (0, 1/5, 0), ×2, 27 cm⁻¹, 2.8 km/s, 8.8 ps, 3.2%; branch 6 at q = (1/5, 0, −1/3), ×2, 58 cm⁻¹, 3.6 km/s, 2.4 ps, 1.5%; branch 1 at q = (1/5, 1/5, 1/3), ×4, 51 cm⁻¹, 2.8 km/s, 2.6 ps, 1.5%. The modes nearest Γ also stand for the longer waves that the mesh misses, so their shares, and those of the lowest frequencies, depend on the mesh. The four-phonon rates are sampled at random, so the lifetime and share of a mode that is scattered mostly that way can be far off.", "It would be 38% higher without four-phonon scattering, the same with one isotope of each element, and the same by relaxation times, which treat every collision as resisting the flow. Tunnelling between modes gives 52% of it, or 0.86 W/(m K), which is left out of the shares of the heat above. Our own correction for the longest sound waves, which phono3py's mesh samples poorly, gives 5% of the conductivity. In grains of 100 nm, whose walls scatter every phonon, it is 1.58 W/(m K), or 95% as much. That includes 0.87 W/(m K) of tunnelling, which was calculated again with the walls' scattering added to the modes' widths. Of the heat in those grains, tunnelling aside, half is carried below 94 cm⁻¹ and nine tenths below 286, and the lowest three branches carry 32%. Tunnelling isn't calculated again for the mean values without four-phonon scattering and with one isotope of each element, but is held at 0.86 W/(m K).", "By the fitted force constants, the lowest optical mode at Γ is 38 cm⁻¹, moving the atoms mostly along b, with 51% of its kinetic energy on O, 25% on Ti and 24% on P (17% on P2); and the lowest mode of the waves that double the cell, at q = (0, 0, 1/2), is 22 cm⁻¹, moving the atoms mostly along b, with 53% of its kinetic energy on O, 25% on P (14% on P2 and 11% on P1) and 22% on Ti. Under 40 cm⁻¹ the fit can be off by tens of cm⁻¹, and can hide a weak instability. A mode can be low because its atoms are heavy, so these shares needn't show which atom is held most loosely.", "At 300 K its phonons are strongly damped. Heat then also shifts their frequencies, which is left out, and can change the value by a third or more. The widths and the four-phonon share may be too high, and the conductivity too low, since the crystal has stiff bonds, with phonons up to 3610 cm⁻¹, and where such bonds swing, as in a molecular ion, this method can overstate four-phonon scattering. Hydrogen's zero-point motion is large, and its effect on the force constants is left out. In our test, r²SCAN gave LiH 1.5 times its measured conductivity, and NaH 3 times a pressed pellet's.", "In its harmonic spectrum, by frozen waves, a mode at Γ or on the zone's boundary is too soft, beside the calculation's noise, to be sure of its frequency or that it's real."]}, "run_times": {"this_property": ["Drawing of randomly displaced supercells: 10 s on 4 vCPUs (Intel Xeon).", "r²SCAN+rVV10 single point, 74 runs: from 8 s (208 atoms, 1 k-point) to 85 s (260 atoms, 2 k-points) on 16 vCPUs, summing to 33 min.", "r²SCAN DFPT permittivity and Born charges with their ground state (52 atoms, 16 k-points, further k-points of its own for the field's response): 47 s on 16 vCPUs (AMD EPYC).", "phono3py and FourPhonon, phonon Boltzmann transport with three-phonon scattering and randomly sampled four-phonon processes, after a fit of force constants to given forces (52 atoms, 75 three-phonon q-points): 26 min on 16 vCPUs (Intel Xeon).", "Together these used 16 vCPU-hours."]}}